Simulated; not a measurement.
{"formula": "Cs3BaSr2Cl9", "space_group": "P-3m1", "property": "spin–orbit splittings at the band edges", "method": {"name": "r²SCAN with spin–orbit coupling", "program": "dft", "known_error": "In our tests on 11 semiconductors with no atom heavier than tellurium, r²SCAN's split-off energies were typically 5% under the measured ones (in Carrier and Wei, arXiv:cond-mat/0403409), while its gaps are usually too narrow, and its spin splittings have had only one test against measurement (Sakano et al., arXiv:1205.3005)."}, "notes": ["The bands, and so the gap, were made self-consistent with spin–orbit coupling, with no atom moved.", "The crystal has an inversion, which with time reversal keeps every level twofold, so no band's spins are split.", "The remaining notes are on the crystal's structure and ground state.", "The gap of a halide in r²SCAN+rVV10 is typically 25 to 35% too narrow, by our tests."], "values": {"r²SCAN_gap_without_the_coupling_eV": 5.63, "r²SCAN_gap_with_the_coupling_eV": 5.6, "valence_top_at": "A", "conduction_bottom_at": "Γ", "valence_spin_splitting_meV": 0, "valence_spin_splitting_coefficient_α_eV_Å": 0, "conduction_spin_splitting_meV": 0, "conduction_spin_splitting_coefficient_α_eV_Å": 0}, "structure": {"cell": {"a": 7.981, "c": 10.267}, "sites": [["Cs", "1a", 0, 0, 0], ["Cs", "2d", "1/3", "2/3", 0.2846], ["Ba", "1b", 0, 0, 0.5], ["Sr", "2d", "1/3", "2/3", 0.8375], ["Cl", "3e", 0.5, 0, 0], ["Cl", "6i", 0.164, 0.836, 0.6883]], "relaxed_in": "r²SCAN+rVV10", "starting_structure": "a calculated one from the Alexandria database"}, "ground_state": {"method": "r²SCAN+rVV10", "program": "dft", "energy_above_hull_meV_per_atom": 68, "magnetic_order": "none"}, "notes_on_the_results": {"notes": ["Without the coupling, the valence edge at A has three levels within 24 meV. With it, the second pair of levels there lies 21 meV lower than the first, and the third 72 meV lower. The closest fit to one threefold level has a split-off energy of 58 meV. That doesn't count as a value, since without the coupling another level lies only 176 meV beyond them, and may be among those pairs.", "Without the coupling, the conduction edge isn't a threefold level that lies clear of the other bands, so it gets no split-off energy."]}, "run_times": {"this_property": ["r²SCAN single point, 2 runs (15 atoms): 15 s (18 k-points) and 24 s (100 k-points) on 4 vCPUs (Intel Xeon).", "r²SCAN single point with band energies, 2 runs (15 atoms, 18 k-points): 5 s (bands at 29 k-points) and 14 s (bands at 25 k-points) on 16 vCPUs.", "r²SCAN+SOC single point with band energies (15 atoms, 18 k-points, with a search for the band edges over many further k-points): 20 s on 16 vCPUs (Intel Xeon).", "Together these used 13 vCPU-minutes."]}}